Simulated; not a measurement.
{"subject": "a clean grain boundary", "material": "Mo (bcc)", "boundary": "Σ29 (423)[11-2] symmetric tilt boundary", "method": "Plane-wave PAW DFT in our DFT code, at 0 K, without vibrations or spin–orbit coupling. The cell is a periodic bicrystal of 86 atoms, with two equivalent boundaries about 13 Å apart. r²SCAN relaxed its atoms (to 0.01 eV/Å, from a shaken start in place of the program's test for saddles) and its third vector, with the other two held at r²SCAN's bulk lattice. The boundary's energy is the bicrystal's excess over the perfect crystal, on the same k-points in the plane. The work of separation is the energy to part one boundary into two faces in the same repeat, so it has no plastic work and no larger reconstruction. The faces are as the cut leaves them, and may keep part of the boundary. r²SCAN relaxed the faces on a coarser mesh, and their energy is on the bicrystal's. The values in PBEsol and RPBE are single points on r²SCAN's structures, scaled evenly to each method's own bulk volume. The bicrystal's mesh has 60 k-points, a Gaussian smearing of 0.15 eV is extrapolated to none, and the smooth cutoff's middle is 450 eV in r²SCAN, 450 eV in PBEsol and 450 eV in RPBE. The search for lower electronic states was on for these energies.", "search": "Potentials only proposed the structures. 1,107 trials, many with annealing, varied the grains' slide and the boundary's number of atoms, in repeats of up to 2 coincidence cells. Most ran on the learned potential NEP89, and the learned potential PET-MAD ranked the best. The first two searches, which were independent, ended on the same energy. r²SCAN relaxed 4 candidates, and this is the lowest that ended soundly, or the simplest within 0.003 J/m² plus 0.7% of it. The cut is the weakest that the potential found among 84 flat and wavy ones.", "lab_check": "This sort missed its lab check, of clean boundaries in metals. The median of three of our higher-energy boundaries stood for a polycrystal. The energies were measured hot, and ours are at 0 K. Works of separation are unchecked.", "our_tests": "These are of samples from all our crystals. Of 62 boundaries searched again, about three times as long and from other seeds, 4 fell by 3 to 5% in energy and no other by over 1%. In 30, grains 1.7 times as thick changed the energy by 1.3% on average (at most 6.5%), and the excess volume by 0.03 Å (10% of its mean). Relaxing 13 again, with no symmetry and the program's own tolerances and test for saddles, left 12 within 0.5%, while one grain of the other transformed. On six, VASP's r²SCAN was within 3% of our DFT code's in the work of separation, and in the energy within 4%, or 0.003 J/m² for a twin of 0.02.", "geometry": {"relation": "The upper grain is the lower one turned by 180° about the boundary's normal.", "disorientation_deg": 46.4, "lower_grain's_directions": {"x": "[11-2]", "y": "[-7 11 2]"}, "r²SCAN_lattice_constants_A": [3.151, 3.151, 3.151], "in_series": ["symmetric tilt about [11-2], at 149.6° (the tilt angle, which is 0° on (1-10))"]}, "boundary_energy_J_m2": {"r²SCAN": 2.058, "PBEsol": 2.009, "RPBE": 1.846}, "work_of_separation_J_m2": {"r²SCAN": 4.52, "PBEsol": 4.8, "RPBE": 3.88}, "agreement": "The methods agree on the sign of the boundary's energy, and span 10% of r²SCAN's value. The methods agree on the sign of the work of separation, and span 20% of r²SCAN's value.", "r²SCAN_form": {"about": "A bond joins atoms within 3.8 Å. An atom is disturbed if its nearest shells, of twelve or more atoms, lie, as a root mean square, over a tenth of the shortest bond from their places in either grain. A hole's radius is the distance from its middle to the nearest nucleus. Counts are for one boundary.", "excess_volume_A3_per_A2": 0.22, "repeat_in_coincidence_cells": 1, "repeat's_area_A2": 53.5, "the_boundary's_plane_is": "no mirror or glide plane", "disturbed_atoms_per_nm2": 29.9, "net_bonds_missing_per_nm2": 7.5, "bonds_cut_in_separation_per_nm2": 59.9, "shortest_distances_A": {"bicrystal": {"Mo–Mo": 2.39}, "bulk": {"Mo–Mo": 2.73}}, "roomiest_hole's_radius_A": {"bicrystal": 2.19, "bulk": 1.76}}, "r²SCAN_sites": {"about": "The 12 most disturbed of the boundary's unlike sites, and then the bulk's.", "columns": ["element", "height_over_the_boundary_A", "in_each_repeat", "bonds", "shortest_bond_A", "mean_bond_A", "voronoi_volume_A3", "bader_charge_e"], "rows": [["Mo", -0.14, 1, 12, 2.51, 2.83, 15.6, -0.1], ["Mo", 1.13, 1, 12, 2.39, 2.85, 15.3, -0.17], ["Mo", 0.23, 1, 15, 2.59, 3.09, 17.8, 0.02], ["Mo", -0.04, 1, 14, 2.59, 2.99, 17.0, -0.01], ["Mo", -1.19, 1, 12, 2.39, 2.86, 15.7, -0.1], ["Mo", -0.06, 1, 14, 2.65, 2.92, 15.8, 0.04], ["Mo", 1.2, 1, 13, 2.57, 2.89, 16.0, -0.02], ["Mo", 1.61, 1, 14, 2.64, 2.99, 16.8, -0.01], ["Mo", -1.31, 1, 13, 2.57, 2.88, 15.2, -0.09], ["Mo", 1.34, 1, 14, 2.66, 2.94, 16.1, 0.02], ["Mo", -1.58, 1, 14, 2.62, 3.02, 17.3, -0.01], ["Mo", -1.91, 1, 14, 2.59, 3.01, 17.5, 0.09], ["Mo", "bulk", null, 14, 2.73, 2.91, 15.6, 0.0]]}, "r²SCAN_other_forms": [{"repeat_in_coincidence_cells": 1, "boundary_energy_J_m2": 2.058, "excess_volume_A3_per_A2": 0.22}, {"repeat_in_coincidence_cells": 2, "boundary_energy_J_m2": 2.141, "excess_volume_A3_per_A2": 0.22}], "r²SCAN_structure": {"about": "The relaxed bicrystal, in Cartesian Å. One boundary lies at z = 12.80, and the other at about 0.", "cell": [[7.718, 0.0, 0.0], [1.286, 6.927, 0.0], [0.0, 0.0, 25.592]], "atoms": ["Mo 4.09 0.65 0.23", "Mo 2.78 2.89 1.13", "Mo 1.51 5.29 1.20", "Mo 6.58 0.73 1.34", "Mo 5.36 3.17 1.61", "Mo 4.11 5.57 1.84", "Mo 1.44 1.03 2.37", "Mo 7.85 3.42 2.59", "Mo 6.59 5.81 2.78", "Mo 4.07 1.22 3.15", "Mo 2.77 3.66 3.53", "Mo 1.46 6.03 3.74", "Mo 6.58 1.50 4.01", "Mo 5.31 3.89 4.29", "Mo 4.05 6.28 4.60", "Mo 1.47 1.73 4.92", "Mo 7.88 4.13 5.19", "Mo 6.60 6.51 5.48", "Mo 4.04 1.97 5.79", "Mo 2.76 4.36 6.09", "Mo 1.47 6.76 6.36", "Mo 6.60 2.22 6.63", "Mo 5.31 4.62 6.95", "Mo 2.75 0.07 7.26", "Mo 1.48 2.45 7.54", "Mo 7.90 4.85 7.79", "Mo 5.30 0.32 8.12", "Mo 4.03 2.70 8.45", "Mo 2.78 5.09 8.73", "Mo 0.17 0.56 8.96", "Mo 6.58 2.94 9.20", "Mo 5.29 5.37 9.64", "Mo 2.77 0.80 9.99", "Mo 1.49 3.18 10.16", "Mo 7.90 5.56 10.29", "Mo 5.18 1.09 10.88", "Mo 3.97 3.48 11.21", "Mo 2.71 5.82 11.40", "Mo 7.86 1.24 11.49", "Mo 6.56 3.58 11.61", "Mo 7.57 6.34 12.65", "Mo 1.23 3.99 12.74", "Mo 2.52 1.67 12.76", "Mo 4.91 6.27 13.03", "Mo 6.22 4.04 13.93", "Mo 7.49 1.64 14.00", "Mo 2.42 6.20 14.14", "Mo 3.64 3.76 14.41", "Mo 4.89 1.36 14.64", "Mo 7.57 5.90 15.16", "Mo 1.16 3.51 15.38", "Mo 2.42 1.11 15.57", "Mo 4.94 5.70 15.95", "Mo 6.24 3.27 16.32", "Mo 7.55 0.90 16.53", "Mo 2.42 5.43 16.80", "Mo 3.69 3.03 17.08", "Mo 4.95 0.65 17.39", "Mo 7.54 5.20 17.71", "Mo 1.12 2.80 17.99", "Mo 2.40 0.42 18.27", "Mo 4.96 4.96 18.59", "Mo 6.25 2.56 18.89", "Mo 7.54 0.17 19.16", "Mo 2.41 4.71 19.43", "Mo 3.69 2.31 19.74", "Mo 6.25 6.86 20.06", "Mo 7.52 4.48 20.33", "Mo 1.11 2.08 20.59", "Mo 3.70 6.61 20.92", "Mo 4.97 4.23 21.25", "Mo 6.23 1.84 21.53", "Mo 8.83 6.37 21.76", "Mo 2.42 3.99 21.99", "Mo 3.71 1.56 22.44", "Mo 6.24 6.13 22.78", "Mo 7.51 3.75 22.96", "Mo 1.10 1.36 23.09", "Mo 3.82 5.84 23.68", "Mo 5.03 3.45 24.01", "Mo 6.30 1.11 24.20", "Mo 1.14 5.69 24.28", "Mo 2.44 3.34 24.41", "Mo 1.44 0.59 25.45", "Mo 7.77 2.94 25.53", "Mo 6.48 5.25 25.55"]}, "run_times": ["search for the boundary's low forms, on the learned potential NEP89 (in LAMMPS) and the learned potential PET-MAD, 2 runs: 359 to 360 s each on 16 vCPUs (AMD EPYC).", "r²SCAN relaxation of the bulk, in our DFT code (1 atoms): 12 s on 16 vCPUs (AMD EPYC).", "r²SCAN relaxation of one form of the boundary, with single points of it and of the perfect crystal, in our DFT code, 3 runs (86 atoms): 328 to 377 s each on 16 vCPUs (AMD EPYC).", "r²SCAN relaxation of one form of the boundary, with single points of it and of the perfect crystal, in our DFT code (172 atoms): 576 s on 32 vCPUs (AMD EPYC).", "r²SCAN single points of the bicrystal and the perfect crystal, in our DFT code, 2 runs (86 atoms): 1,821 to 2,004 s each on 16 vCPUs (AMD EPYC).", "search for the weakest cut, on the learned potential PET-MAD (86 atoms): 64 s on 16 vCPUs (Intel Xeon).", "r²SCAN relaxation and single point of the cleaved cell, in our DFT code (86 atoms): 3,550 s on 16 vCPUs (Intel Xeon).", "PBEsol relaxation of the bulk, in our DFT code (1 atoms): 13 s on 16 vCPUs (AMD EPYC).", "PBEsol single points of the bicrystal and the perfect crystal, in our DFT code (86 atoms): 759 s on 16 vCPUs (AMD EPYC).", "PBEsol single point of the cleaved cell, in our DFT code (86 atoms): 649 s on 16 vCPUs (AMD EPYC).", "RPBE relaxation of the bulk, in our DFT code (1 atoms): 13 s on 16 vCPUs (AMD EPYC).", "RPBE single points of the bicrystal and the perfect crystal, in our DFT code (86 atoms): 1,113 s on 16 vCPUs (AMD EPYC).", "RPBE single point of the cleaved cell, in our DFT code (86 atoms): 689 s on 16 vCPUs (AMD EPYC).", "r²SCAN single points of the bicrystal and the perfect crystal, in our DFT code (172 atoms): 2,424 s on 32 vCPUs (AMD EPYC)."]}